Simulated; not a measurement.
{"formula": "NaLi2Sb", "space_group": "Fm-3m", "property": "infrared spectrum", "method": {"name": "r²SCAN, from the harmonic vibrations at Γ and the Born charges", "program": "dft", "known_error": "In our tests of r²SCAN on 200 measured infrared and Raman lines of 41 crystals, half of the frequencies were within 1.6% and nine in ten within 7%, soft ones worst, but no intensity was compared with a measurement."}, "notes": ["By symmetry, the optical modes are T2g, seen in Raman spectra alone; and 2T1u, seen in infrared spectra alone.", "Only a few kinds of bond are examined in naming a mode's motion, so it may also stretch others.", "The lines are at their harmonic, transverse frequencies. Stability away from Γ wasn't calculated. Intensities are areas, averaged over directions and for a mole of the formula as it's written. A relative one has the largest as 100, and is null where symmetry forbids the line. Only the main shares of the kinetic energy are given.", "The values leave out spin–orbit coupling.", "The remaining notes are on the crystal's structure and ground state.", "With spin–orbit coupling a gap in r²SCAN is usually too narrow, so it needn't be nearer the real one than the gap without."], "caution": "The crystal's structure or ground state is in some doubt; see the notes after the results.", "values": {"infrared_active_lines": 2, "strongest_line_cm-1": 138, "its_intensity_km_per_mol": 569, "total_intensity_km_per_mol": 1000, "highest_polar_longitudinal_frequency_cm-1": 310, "lines": [{"frequency_cm-1": 138, "symmetry": "T1u", "relative_intensity": 100, "raman_active": false, "kinetic_energy": "Na 73%, Sb 21%"}, {"frequency_cm-1": 285, "symmetry": "T1u", "relative_intensity": 76, "raman_active": false, "kinetic_energy": "Li 85%", "motion": "stretches Li–Sb"}, {"frequency_cm-1": 300, "symmetry": "T2g", "relative_intensity": null, "raman_active": true, "kinetic_energy": "Li 100%", "motion": "stretches Li–Sb"}]}, "structure": {"cell": {"a": 6.809}, "sites": [["Na", "4a", 0, 0, 0], ["Li", "8c", 0.25, 0.25, 0.25], ["Sb", "4b", 0.5, 0.5, 0.5]], "relaxed_in": "r²SCAN", "starting_structure": "a calculated one from the Materials Project"}, "ground_state": {"method": "r²SCAN", "program": "dft", "energy_above_hull_meV_per_atom": 0, "magnetic_order": "none"}, "notes_on_the_results": {"notes": ["The Born charges, as means over directions and each element's atoms, are 1.17 for Na, 0.86 for Li and −2.89 for Sb. A flat surface's strongest phonon polariton, at which the permittivity is −1, lies at 306 cm⁻¹, and most of its motion is that of lines of higher frequency than the one at 138 cm⁻¹.", "The remaining notes are on the crystal's structure and ground state.", "Without spin–orbit coupling, a narrow gap in r²SCAN of a compound of Sb, Te, Hg or Tl can be too wide as well as too narrow."]}, "run_times": {"this_property": ["r²SCAN DFPT Γ-point phonons, permittivity and Born charges with their ground state (4 atoms, 6×6×6 k-mesh, further k-points of its own for the field's response): 18 s on 4 vCPUs (AMD EPYC)."]}}